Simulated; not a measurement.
{"material": "amorphous Ga₇₄Al₂₆ oxide", "nominal_atomic_percent": {"Al": 10.4, "Ga": 29.6, "O": 60.0}, "how_its_cells_were_made": "The learned potential PET-MAD-S 1.6 cooled 6 melts of about 100 atoms (starting temperature 3100 to 3400 K) at 67 to 75 K/ps, with its pressure corrected to DFT's, to 45% of their starting temperature, and then to 300 K in a few ps. VASP, in r²SCAN+rVV10 without spin, then relaxed each glass's atoms and volume at 0 K. Springs kept the hot anions from pairing. So fast a quench leaves more disorder than a real glass has, and the composition may really crystallise or unmix.", "cell": "Number 6 of 6. One cell's values scatter about the glass's.", "atoms_in_the_cell": {"Al": 10, "Ga": 30, "O": 60}, "structure": {"method": "A learned potential's quench, last relaxed in r²SCAN+rVV10 by our DFT code.", "cubic_cell_side_angstrom": 10.504, "positions_angstrom": {"Al": [[1.69, 9.6, 7.34], [7.08, 9.17, 1.72], [4.75, 4.77, 10.42], [3.84, 3.51, 7.63], [8.01, 5.42, 5.69], [6.13, 9.82, 4.17], [4.66, 9.33, 8.44], [5.42, 6.32, 7.77], [4.87, 1.71, 9.56], [5.78, 1.63, 1.92]], "Ga": [[6.5, 4.5, 2.78], [10.18, 7.85, 5.43], [0.65, 3.95, 7.56], [7.14, 6.54, 0.26], [8.46, 2.65, 3.85], [2.08, 5.52, 1.72], [2.02, 2.77, 10.17], [7.26, 2.86, 6.9], [10.26, 0.67, 8.48], [1.46, 1.81, 5.63], [2.22, 10.38, 10.5], [2.95, 3.15, 2.95], [7.31, 8.16, 6.91], [4.56, 2.07, 5.4], [1.79, 8.46, 2.92], [4.29, 5.28, 5.0], [2.83, 7.25, 9.69], [9.01, 3.43, 9.27], [9.58, 4.78, 1.7], [3.66, 8.66, 5.34], [9.92, 6.73, 8.62], [9.87, 1.53, 1.2], [7.26, 0.64, 9.44], [8.89, 9.13, 10.28], [0.44, 4.69, 4.66], [4.81, 7.25, 2.69], [2.23, 6.68, 6.99], [3.2, 0.38, 3.21], [9.33, 9.57, 3.3], [8.39, 0.11, 6.11]], "O": [[2.45, 9.54, 4.3], [0.23, 3.15, 5.82], [5.49, 2.53, 6.88], [4.3, 3.53, 4.28], [2.24, 3.78, 8.58], [1.22, 7.1, 8.78], [3.49, 9.0, 9.81], [7.56, 8.96, 3.51], [5.41, 5.83, 3.64], [5.98, 5.77, 9.49], [2.02, 4.78, 3.58], [4.03, 1.72, 2.2], [5.89, 8.11, 8.1], [2.96, 7.14, 2.4], [4.58, 4.93, 6.83], [2.05, 1.74, 3.89], [9.59, 6.07, 5.06], [6.14, 1.62, 0.22], [2.31, 9.85, 1.77], [10.01, 4.92, 8.8], [8.95, 8.99, 1.56], [4.63, 3.43, 9.25], [7.82, 5.41, 1.58], [9.23, 0.51, 10.2], [6.1, 7.65, 1.4], [9.32, 3.23, 0.6], [8.03, 1.79, 5.5], [2.36, 3.7, 1.23], [8.6, 10.42, 7.92], [9.36, 1.0, 2.89], [1.04, 9.88, 9.03], [8.23, 4.35, 7.05], [3.04, 2.36, 6.48], [3.47, 9.46, 7.05], [0.13, 8.14, 3.53], [6.97, 2.61, 2.74], [7.47, 4.32, 4.43], [1.24, 8.19, 6.39], [4.74, 0.48, 4.59], [9.11, 7.66, 7.16], [3.34, 6.84, 5.43], [7.65, 2.35, 8.68], [0.85, 0.51, 6.77], [5.26, 4.24, 1.44], [6.05, 10.46, 2.4], [3.36, 5.87, 0.22], [1.27, 5.28, 6.41], [8.65, 7.33, 9.85], [3.7, 6.85, 8.12], [9.58, 9.64, 5.18], [6.8, 9.65, 5.92], [10.48, 2.46, 8.6], [3.19, 1.31, 9.77], [7.08, 9.53, 10.4], [6.71, 6.48, 6.37], [0.38, 5.93, 1.27], [9.87, 3.8, 3.28], [4.96, 8.51, 4.04], [1.07, 1.4, 0.53], [5.5, 0.37, 8.59]]}}, "density": {"method": "The volume that VASP's r²SCAN+rVV10 gave after the learned potential's quench.", "known_error": "It was 4% from the measured density (root mean square) in 45 oxide glasses and dense films.", "g_per_cm3": 4.76}, "thermal_conductivity": {"method": "Calculated by the harmonic theory of Allen and Feldman, in r²SCAN+rVV10 without spin, by our plane-wave PAW DFT code. That relaxed the cell's atoms again at its volume, to 0.003 eV/Å, and found its force constants by perturbation theory, at 500 eV and Γ. They were interpolated to 4×4×4 wavevectors, with the long-ranged forces of the Born charges. A mode's diffusivity sums its couplings to the others by the heat flux, and we gave that sum's delta function a Gaussian's standard deviation of 1.2 meV, which is four spacings of the lower half of the modes. The modes have Bose–Einstein statistics, and the structure is frozen at every temperature. Anharmonicity, the long free paths of sound waves, any electrons' heat and a film's interfaces are left out.", "known_error": "It usually reads low, and it failed its check on films. For about 55 bulk oxide glasses at room temperature, it gave a median 0.8 of the measured value, and 0.65 to 1.1 for eight in ten. About a quarter of those were measured as diffusivities, which we multiplied by our own heat capacities. For 19 oxide and nitride films the median was 0.8 too, but that range was 0.5 to 1.6, and it predicted the changes between one laboratory's films no better than assuming none. In–Zn and In–Ga–Zn oxides read 0.45 to 0.75, and no oxide of Hf or Zr could be checked. Other temperatures are nearly unchecked, and the cold values can be much lower still, as Si₃N₄'s was at 100 K.", "at_300_k_w_per_m_k": 0.958, "along_x_y_and_z_at_300_k_w_per_m_k": [0.832, 1.07, 0.966], "by_temperature_w_per_m_k": {"100 K": 0.484, "150 K": 0.671, "200 K": 0.8, "250 K": 0.892, "300 K": 0.958, "400 K": 1.04, "500 K": 1.09, "600 K": 1.12}}, "dielectric_response": {"method": "Perturbation theory in r²SCAN+rVV10 by our DFT code, on a shifted 2×2×2 mesh, with the ions' part from the harmonic modes at Γ. One soft mode can dominate that part in a cell.", "known_error": "These weren't themselves checked against measurements. In 356 oxide cells both constants were a median 2% above those of a method in VASP, whose static constant erred by about 25% against measured oxides. That one was 1.6 to 1.8 times too high for five of nine films with much La or Zr, and only 0.4 to 0.6 of the four highest measured constants, those of Nb₂O₅, SrTa₂O₆, LaLuO₃ and a bismuth borate.", "electronic_dielectric_constant": 3.41, "static_dielectric_constant": 9.99, "mean_born_charges_e": {"Al": 2.83, "Ga": 2.92, "O": -1.93}}, "run_times": ["r²SCAN+rVV10 relaxation, perturbation theory with a field and Allen–Feldman sums in our DFT code (100 atoms): 580 s on 16 vCPUs (AMD EPYC)."]}